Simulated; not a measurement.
{"formula": "LaGaSe2", "space_group": "Cm", "property": "band gap", "method": {"name": "HSE06, without phonons or spin–orbit coupling, but for the values that name the coupling", "program": "dft"}, "notes": ["HSE06's band edges were sought on its k-mesh, at points where the ground state's bands lie at or near their edges, and where its own levels pointed to a narrower gap. So a place that symmetry doesn't fix is usually taken from those bands, and is only rough.", "Coordinates of k are in the reciprocal axes of the conventional cell."], "structure": {"cell": {"a": 8.378, "b": 8.583, "c": 5.889, "beta": 110.98}, "sites": [["La", "4b", 0, 0.2485, 0], ["Ga", "2a", 0.0628, 0, 0.4199], ["Ga", "2a", 0.6527, 0, 0.413], ["Se", "2a", 0.2163, 0, 0.8639], ["Se", "2a", 0.7129, 0, 0.8549], ["Se", "4b", 0.3564, 0.2606, 0.4234]], "relaxed_in": "r²SCAN+rVV10", "starting_structure": "a calculated one from the Alexandria database"}, "values": {"band_gap_eV": 0.95, "gap_type": "indirect", "valence_top_at": "zone-boundary point k = (1, 0, −0.5)", "conduction_bottom_at": "near k = (0.01, 0, −0.39)", "least_direct_gap_eV": 1.5, "least_direct_gap_at": "zone-boundary point k = (1, 0, −0.5)", "band_gap_with_spin_orbit_eV": 0.95}, "ground_state": {"method": "r²SCAN+rVV10", "program": "dft", "energy_above_hull_meV_per_atom": 31, "band_gap_eV": 0.75, "magnetic_order": "none"}, "notes_on_the_results": {"notes": ["Spin–orbit coupling doesn't change the gap in r²SCAN on this structure, and so is taken not to change HSE06's."], "on_the_method": {"known_error": "In our tests on 27 semiconductors to which it gave under 1 eV, HSE06 missed the measured gap by 0.2 eV on average."}}, "run_times": {"this_property": ["HSE06 single point with band energies (8 atoms, 80 k-points, bands at 4 k-points): 43 s on 16 vCPUs (AMD EPYC).", "r²SCAN single point, 2 runs (8 atoms): 14 s (48 k-points) and 38 s (200 k-points) on 4 vCPUs (AMD EPYC).", "r²SCAN single point with band energies (8 atoms, 120 k-points, bands at 187 k-points): 16 s on 16 vCPUs (AMD EPYC).", "r²SCAN single point with band energies (8 atoms, 120 k-points, bands at 15 k-points): 25 s on 4 vCPUs (AMD EPYC).", "r²SCAN+SOC single point with band energies (8 atoms, 80 k-points, with a search for the band edges over many further k-points): 39 s on 16 vCPUs (AMD EPYC).", "Together these used 31 vCPU-minutes.", "Of these, the runs added for a study of the band edges with spin–orbit coupling (methods run: r²SCAN, r²SCAN+SOC) used 20 vCPU-minutes.", "A calculation may also rest on runs that weren't added for it."]}}